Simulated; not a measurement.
{"series": "Guests put into the same voids of amorphous Zr₄₁Si₁₁N₄₈, in which only the guest changes", "guest": "Pd", "host": "amorphous Zr₄₁Si₁₁N₄₈", "what": "One extra Pd atom, put in turn into each cell's roomiest void and the roomiest that lies 4.5 Å or more from that, and the lowest way that was found out of the place in which it comes to rest. That can be the site of a host atom, which it has pushed away. These are single hops, often uphill or with neighbours moving too, and not a path across the film.", "method": "Plane-wave PAW DFT in our DFT code, in neutral cells at the host's own lattice, with a Gaussian smearing of 0.1 eV and no vibrational terms. r²SCAN relaxed the atoms to about 0.025 eV/Å, and ran climbing-image elastic bands to 0.06, at the one k-point (¼, ¼, ¼) and without the program's default test that a top has only one unstable direction. Its energies are single points with a search for lower electronic states, on a shifted 2×2×2 mesh, with a smooth cutoff centred on 510 eV, and are extrapolated to no smearing. PBEsol and RPBE have the same structures, scaled to the host's volume in that functional, with no relaxation or search of their own, so a very low barrier can come out negative. They start from r²SCAN's state, or for a foreign guest from V to Ni afresh, with a moment on it.", "search": "The learned potential PET-MAD-S 1.6 let the guest fall, up to six times, to any lower state that it found within 2 Å or behind a barrier under 0.3 eV. It then pulled it in up to 16 directions until it rested in a well 2 Å or more away, and relaxed up to six of those paths. r²SCAN ran up to four of the lowest. From r²SCAN's start, another learned potential then made bands to up to 32 points around the guest, and r²SCAN ran up to three of the lowest. Where r²SCAN met a lower start, both searches proposed again from there, for up to six rounds in all. r²SCAN's lowest band from the last start that moves the guest 1.8 Å or more is given, with any that ends in a well preferred. In 1 of the voids a like guest's result pointed to a much lower path or site, so its path, or its whole structure with this guest in its place, was tried too, with more rounds from any lower start. ", "definitions": "The solution energy is the cell's with the guest, less the host's and that of an atom of the guest's element. Where the host relaxed to a lower state once the guest was taken out, that state is the reference (host_settled_by_eV). The barrier is the path's top over its start, and the top over the element is the sum of those two. Any settling of the glass along the path counts in its top and end. An element's reference is its crystal, relaxed in each functional: face-centred cubic Pd (μB an atom: 0.4 in r²SCAN, 0.2 in PBEsol, 0.4 in RPBE, though the real metal is no magnet). A rate is (kT/h) exp(−barrier/kT), with that prefactor assumed, for a guest that is already at the start. It ignores the hop back, and so is no rate of diffusion. Neighbours lie within 0.45 Å of the sum of the two covalent radii. Charges and volumes are Bader's, and are null where the program warned of unstable basins at or beside the guest, and for Be, whose charges proved erratic. Moments are Hirshfeld's, and in a host that is otherwise no magnet a small one on the cell alone may be an artefact. atoms_near lists those within 3.6 Å of the guest, by their x, y and z from it in Å. band is at the one k-point, and gives each image's distance of the guest from its start in Å, and its energy in eV. Of the other bands, an unfinished one was usually stopped as too high, so its top is no saddle, and one to no well ends under 0.05 eV below its top. band's_warnings are the program's own codes. estimated_change_at_a_relaxed_volume_eV comes from the pressures and the bulk modulus, and isn't included in any value.", "lab_check": "This missed its check. It rests on three loose measurements of Cu's activation energy, with a mark of 25% on average. The last probably includes the energy of solution, and our mean top over the element is 58% under it. We found no value that we could use for amorphous Ta–N, Ta–Si–N, Ti–Si–N, W–N or a carbide. In 32 scored cases in metallic glasses the same barrier was on average 53% off, and too low in all. So these single hops' barriers and rates shouldn't be taken for those of long-range diffusion. No solution energy was checked.", "known_errors": "Sites differ, so in nitrides and carbides a case's mean solution energy has a standard error of about 0.24 eV (34% of its typical size), and its mean barrier one of 0.23 eV (18%). In other hosts those are 0.16 eV (26%) and 0.18 eV (16%). A missed path leaves a barrier too high, and a missed site leaves a solution energy too high and usually its barrier too low. A settling of the glass that no run exposed counts as binding, and leaves a solution energy too low. The later rounds of the search lowered the first round's top by over 0.1 eV in 161 of 791 voids. In 5% of hops the motion across the top is chiefly the host's, so the barrier of the guest's own step may differ. In 15 cases, a search twice as hard from another seed moved 90 solution energies by a mean of 0.24 eV (31% of their mean size): 22 down and 14 up by over 0.1 eV, and at worst by 2.0. It moved 88 barriers by a mean of 0.29 eV (22% of their mean size): 22 down and 24 up by over 0.1 eV, and at worst by 2.5. It moved those 15 cases' mean barriers by a mean of 0.16 eV (12% of their mean size). Going from the one k-point to the mesh moved 1309 barriers of voids and vacancies by a mean of 0.05 eV (5% of their mean size), and a 3×3×3 mesh then moved 16 voids' barriers by a mean of 0.02 eV (1% of their mean size). VASP's r²SCAN, on the same structures, differed from 23 barriers by a mean of 0.005 eV (0.5% of their mean size). The test of a top's order left 13 voids' barriers unchanged, 12 of them in metallic glasses. Three more, in trial cells of nitrides, gave no comparison, as the repeat found a lower start. No larger cell was tried.", "the_host": {"cells": "3 periodic cells with no surface, chosen from four or five for a low energy and no strong Bragg peak, though so small a cell can be partly ordered or demixed. Learned potentials quenched them from the melt (NEP89, under 1 GPa, at about 100 and 500 K/ps; PET-MAD-S 1.6 at about 200 K/ps), with springs to keep hot anions from pairing. The learned PET-MAD-S 1.6 annealed each briefly and kept whichever of 430 or more local disturbances, swaps of unlike atoms among them, lowered it, and r²SCAN relaxed it to about zero stress. Such a glass can still settle further, and a deposited film can be more porous, less pure or crystalline.", "atoms_in_a_cell": {"N": 54, "Si": 12, "Zr": 46}, "in_r²SCAN_without_spin": {"density_g_cm3": 5.44, "one_cell's_rough_bulk_modulus_GPa": 140, "states_at_the_Fermi_level_per_eV_and_atom": 0.15}}, "over_the_voids": {"solution_energy_eV": {"count": 6, "mean": {"PBEsol": -0.35, "RPBE": -0.05}, "r²SCAN's_range": [-0.88], "r²SCAN's_standard_error": 0.24, "methods'_agreement_beyond_0.05_eV": {"on_each_member's_sign": {"agree": 6, "disagree": 0}, "on_each_pair's_order": {"agree": 13, "disagree": 0, "too_close_to_tell": 2}}}, "barrier_eV": {"count": 6, "mean": {"r²SCAN": 1.38, "PBEsol": 1.34, "RPBE": 1.28}, "r²SCAN's_range": [3.23], "r²SCAN's_standard_error": 0.41, "methods'_agreement_beyond_0.05_eV": {"on_each_member's_sign": {"agree": 6, "disagree": 0}, "on_each_pair's_order": {"agree": 14, "disagree": 0, "too_close_to_tell": 1}}}, "top_over_the_element_eV": {"count": 6, "mean": {"r²SCAN": 1.18, "PBEsol": 0.99, "RPBE": 1.22}, "r²SCAN's_range": [2.75], "r²SCAN's_standard_error": 0.33, "methods'_agreement_beyond_0.05_eV": {"on_each_member's_sign": {"agree": 6, "disagree": 0}, "on_each_pair's_order": {"agree": 14, "disagree": 0, "too_close_to_tell": 1}}}}, "voids": [{"cell": 1, "solution_energy_eV": {"r²SCAN": 0.41, "PBEsol": 0.13, "RPBE": 0.58}, "barrier_eV": {"r²SCAN": 0.9, "PBEsol": 1.07, "RPBE": 0.79}, "top_over_the_element_eV": {"r²SCAN": 1.31, "PBEsol": 1.2, "RPBE": 1.37}, "end_over_start_eV": {"r²SCAN": 0.16, "PBEsol": 0.2, "RPBE": 0.14}, "log10_of_the_hop's_rate_per_s": {"100 °C": {"r²SCAN": 0.8, "PBEsol": -1.6, "RPBE": 2.2, "spread": 3.8}, "400 °C": {"r²SCAN": 6.4, "PBEsol": 5.1, "RPBE": 7.2, "spread": 2.1}}, "in_r²SCAN": {"start's_distance_from_the_void_Å": 2.2, "at_the_start": {"neighbours": {"N": {"count": 1, "shortest_Å": 2.18, "mean_Å": 2.18}, "Si": {"count": 2, "shortest_Å": 2.36, "mean_Å": 2.39}, "Zr": {"count": 7, "shortest_Å": 2.64, "mean_Å": 3.07}}, "charge_e": -0.96, "volume_Å³": 22.3, "moment_μB": 0.0, "atoms_near": "N -1.49 1.51 0.48; Si 0.50 -0.68 -2.20; Si 1.41 1.51 -1.27; Zr 1.83 -1.90 -0.04; Zr -1.28 1.78 -1.78; Zr -2.99 -0.19 0.14; Zr -1.10 1.11 2.63; Zr 2.66 1.04 1.25; N 0.99 1.93 2.27; Zr 0.21 3.23 0.73; N -2.54 -0.45 2.22; N 2.66 -1.26 1.78; N 0.51 -3.39 0.63; Zr -0.93 -3.17 -1.19; N -2.78 -2.06 -0.82"}, "host_atoms_displaced_over_1_Å_at_the_start": {}, "rise_in_the_cell's_pressure_on_insertion_GPa": 0.08, "estimated_change_at_a_relaxed_volume_eV": {"solution_energy": 0.0, "barrier": -0.01}, "at_the_top": {"neighbours": {"N": {"count": 1, "shortest_Å": 2.45, "mean_Å": 2.45}, "Si": {"count": 1, "shortest_Å": 2.78, "mean_Å": 2.78}, "Zr": {"count": 5, "shortest_Å": 2.65, "mean_Å": 2.94}}, "charge_e": -0.27, "volume_Å³": 20.1, "moment_μB": 0.0, "atoms_near": "N -1.90 0.48 1.47; N 1.11 -2.39 -0.07; Zr 2.40 -0.81 -0.76; Zr -2.47 0.79 -0.62; N -0.96 2.51 -0.21; Si 0.72 0.31 -2.66; Zr -0.41 -2.22 -1.87; Zr -0.57 2.14 1.95; N -2.32 -1.14 -1.57; N 0.20 -2.17 2.62; N 3.23 -0.25 1.09; Si 1.97 2.17 -1.79; N 1.51 2.76 1.57; Zr -1.55 -1.02 3.00"}, "moving_most_across_the_top": "the guest", "at_the_end": {"neighbours": {"N": {"count": 3, "shortest_Å": 2.12, "mean_Å": 2.27}, "Zr": {"count": 7, "shortest_Å": 2.81, "mean_Å": 2.96}}, "charge_e": -0.17, "volume_Å³": 19.7, "moment_μB": 0.0}, "jump_Å": 2.36, "neighbours_left_behind": 6, "other_atoms_that_moved_over_1_Å": [], "band": [[0.0, 0.0], [0.1, 0.01], [0.1, -0.02], [0.7, 0.35], [1.3, 0.91], [2.0, 0.44], [2.4, 0.17]], "band's_warnings": ["neb_end_point"], "other_bands'_tops_eV": ["0.91", "0.91", "0.91", "1.24 (unfinished)", "1.67 (unfinished)"], "moved_with_spin": false, "rise_in_the_cell's_pressure_from_start_to_top_GPa": 0.42}}, {"cell": 1, "barrier_eV": {"PBEsol": 0.24, "RPBE": 0.27}, "end_over_start_eV": {"PBEsol": -0.48, "RPBE": -0.65}, "log10_of_the_hop's_rate_per_s": {"100 °C": {"r²SCAN": 7.4, "PBEsol": 9.7, "RPBE": 9.3, "spread": 2.3}, "400 °C": {"r²SCAN": 10.1, "PBEsol": 11.4, "RPBE": 11.2, "spread": 1.3}}, "in_r²SCAN": {"start's_distance_from_the_void_Å": 0.9, "at_the_start": {"neighbours": {"N": {"count": 2, "shortest_Å": 2.34, "mean_Å": 2.38}, "Zr": {"count": 8, "shortest_Å": 2.68, "mean_Å": 3.01}}, "charge_e": -0.8, "volume_Å³": 21.4, "moment_μB": 0.0, "atoms_near": "N 1.33 1.24 1.47; N -2.20 1.01 -0.01; Zr 0.22 -0.27 2.65; Zr -1.91 -0.51 -1.82; Zr 1.51 2.23 -0.66; N -0.15 1.40 -2.39; Zr 1.30 -0.31 -2.57; Zr -2.58 -1.18 1.10; N 2.91 0.40 -1.14; N -1.94 -2.45 -0.63; Zr 3.05 0.03 1.00; N 1.93 -1.45 2.19; Zr 1.78 -2.77 0.57; N -0.42 -1.67 -2.90; Zr -1.79 2.55 -1.54; N -1.93 -0.06 2.90; Si -0.70 -2.97 -1.80"}, "host_atoms_displaced_over_1_Å_at_the_start": {}, "rise_in_the_cell's_pressure_on_insertion_GPa": 0.13, "estimated_change_at_a_relaxed_volume_eV": {"solution_energy": 0.0, "barrier": 0.0}, "at_the_top": {"neighbours": {"N": {"count": 2, "shortest_Å": 2.12, "mean_Å": 2.19}, "Si": {"count": 1, "shortest_Å": 2.8, "mean_Å": 2.8}, "Zr": {"count": 6, "shortest_Å": 2.6, "mean_Å": 2.99}}, "charge_e": -0.3, "volume_Å³": 19.7, "moment_μB": 0.0}, "moving_most_across_the_top": "the guest", "at_the_end": {"neighbours": {"N": {"count": 1, "shortest_Å": 2.07, "mean_Å": 2.07}, "Si": {"count": 1, "shortest_Å": 2.18, "mean_Å": 2.18}, "Zr": {"count": 6, "shortest_Å": 2.69, "mean_Å": 3.0}}, "charge_e": -1.31, "volume_Å³": 25.2, "moment_μB": 0.0}, "jump_Å": 3.81, "neighbours_left_behind": 8, "other_atoms_that_moved_over_1_Å": [], "band": [[0.0, 0.0], [0.7, 0.06], [0.8, 0.24], [0.8, 0.19], [1.4, 0.46], [2.0, 0.2], [2.4, 0.11], [2.8, 0.11], [3.4, -0.28], [3.8, -0.44]], "other_bands'_tops_eV": ["0.47", "1.23 (unfinished)", "3.35 (unfinished)"], "proposed_paths_that_gave_no_band": 1, "moved_with_spin": false, "rise_in_the_cell's_pressure_from_start_to_top_GPa": 0.19}}, {"cell": 2, "solution_energy_eV": {"r²SCAN": -0.88, "PBEsol": -1.01, "RPBE": -0.71}, "barrier_eV": {"r²SCAN": 1.75, "PBEsol": 1.51, "RPBE": 1.54}, "top_over_the_element_eV": {"r²SCAN": 0.87, "PBEsol": 0.5, "RPBE": 0.83}, "end_over_start_eV": {"r²SCAN": 1.36, "PBEsol": 1.3, "RPBE": 1.33}, "log10_of_the_hop's_rate_per_s": {"100 °C": {"r²SCAN": -10.8, "PBEsol": -7.6, "RPBE": -7.9, "spread": 3.2}, "400 °C": {"r²SCAN": 0.0, "PBEsol": 1.8, "RPBE": 1.6, "spread": 1.8}}, "in_r²SCAN": {"start's_distance_from_the_void_Å": 0.9, "at_the_start": {"neighbours": {"N": {"count": 1, "shortest_Å": 2.29, "mean_Å": 2.29}, "Si": {"count": 2, "shortest_Å": 2.36, "mean_Å": 2.37}, "Zr": {"count": 6, "shortest_Å": 2.9, "mean_Å": 3.14}}, "charge_e": -0.7, "volume_Å³": 21.5, "moment_μB": 0.0, "cell's_moment_μB": 0.6, "atoms_near": "N -2.09 -0.26 -0.92; Si 0.99 2.10 -0.38; Si 1.71 -1.65 -0.11; Zr -2.50 1.45 0.24; Zr -1.01 0.90 -2.63; Zr 2.14 0.14 -2.16; N -1.52 -1.51 2.25; Zr 2.81 0.76 1.19; Zr -2.40 -2.17 0.28; N 0.24 -0.77 -3.25; N -0.98 -3.32 -0.82; Zr 0.33 -2.75 -2.25"}, "host_atoms_displaced_over_1_Å_at_the_start": {}, "rise_in_the_cell's_pressure_on_insertion_GPa": 0.25, "estimated_change_at_a_relaxed_volume_eV": {"solution_energy": 0.0, "barrier": 0.0}, "at_the_top": {"neighbours": {"N": {"count": 1, "shortest_Å": 2.39, "mean_Å": 2.39}, "Si": {"count": 2, "shortest_Å": 2.29, "mean_Å": 2.46}, "Zr": {"count": 5, "shortest_Å": 2.67, "mean_Å": 3.19}}, "charge_e": -0.77, "volume_Å³": 24.4, "moment_μB": 0.0, "atoms_near": "Si -1.03 0.99 -1.79; N 1.59 0.16 1.78; Si 0.04 -2.43 -1.00; Zr 2.21 -1.46 0.31; N -2.01 0.48 1.97; Zr -1.61 2.21 0.88; Zr 1.51 2.37 1.84; Si 1.30 -1.06 2.99; Zr -1.95 -1.64 2.40; Zr 0.66 -1.06 -3.30"}, "moving_most_across_the_top": "the guest", "at_the_end": {"neighbours": {"N": {"count": 2, "shortest_Å": 2.34, "mean_Å": 2.34}, "Si": {"count": 1, "shortest_Å": 2.39, "mean_Å": 2.39}, "Zr": {"count": 6, "shortest_Å": 2.63, "mean_Å": 2.95}}, "charge_e": -0.72, "volume_Å³": 21.0, "moment_μB": 0.0, "cell's_moment_μB": 0.6}, "jump_Å": 3.77, "neighbours_left_behind": 7, "other_atoms_that_moved_over_1_Å": [], "band": [[0.0, 0.0], [0.3, 0.14], [0.8, 0.69], [1.1, 1.16], [1.5, 1.39], [1.8, 1.56], [2.3, 1.7], [2.9, 1.63], [3.2, 1.58], [3.4, 1.42], [3.8, 1.34]], "other_bands'_tops_eV": ["1.70", "2.11 (unfinished)", "2.53 (unfinished)", "3.13 (unfinished)", "3.24 (unfinished)"], "moved_with_spin": false, "rise_in_the_cell's_pressure_from_start_to_top_GPa": -0.24}}, {"cell": 2, "doubts": ["Some of these results are doubtful; see the notes after them."], "solution_energy_eV": {"r²SCAN": -0.48, "PBEsol": -0.33, "RPBE": -0.23}, "barrier_eV": {"r²SCAN": 3.23, "PBEsol": 3.05, "RPBE": 3.05}, "top_over_the_element_eV": {"r²SCAN": 2.75, "PBEsol": 2.72, "RPBE": 2.82}, "end_over_start_eV": {"r²SCAN": 3.19, "PBEsol": 2.96, "RPBE": 2.96}, "log10_of_the_hop's_rate_per_s": {"100 °C": {"r²SCAN": -30.7, "PBEsol": -28.3, "RPBE": -28.3, "spread": 2.4}, "400 °C": {"r²SCAN": -11.0, "PBEsol": -9.7, "RPBE": -9.7, "spread": 1.3}}, "in_r²SCAN": {"start's_distance_from_the_void_Å": 0.1, "at_the_start": {"neighbours": {"Si": {"count": 3, "shortest_Å": 2.4, "mean_Å": 2.48}, "Zr": {"count": 3, "shortest_Å": 2.81, "mean_Å": 2.87}}, "charge_e": -0.83, "volume_Å³": 22.3, "moment_μB": 0.0, "cell's_moment_μB": 0.5, "atoms_near": "Si -0.90 0.11 -2.23; Si -0.37 2.40 -0.54; Si -0.77 -1.27 2.07; Zr -1.62 1.29 1.90; Zr 2.71 0.83 0.43; Zr 1.69 -2.23 0.91; N 2.53 -1.33 -0.89; N 2.24 -0.44 1.96; N -1.27 1.85 -2.00; N -2.29 -1.00 -2.16; N -1.68 2.85 0.56; N -3.47 0.38 0.59; N 0.17 1.78 3.06; N 0.40 -3.49 -0.48"}, "host_atoms_displaced_over_1_Å_at_the_start": {"N": 1}, "rise_in_the_cell's_pressure_on_insertion_GPa": 0.6, "estimated_change_at_a_relaxed_volume_eV": {"solution_energy": -0.01, "barrier": -0.1}, "at_the_top": {"neighbours": {"N": {"count": 1, "shortest_Å": 2.14, "mean_Å": 2.14}, "Si": {"count": 1, "shortest_Å": 2.16, "mean_Å": 2.16}, "Zr": {"count": 4, "shortest_Å": 2.57, "mean_Å": 2.78}}, "charge_e": -1.05, "volume_Å³": 23.5, "moment_μB": 0.0, "cell's_moment_μB": 0.0, "atoms_near": "N 1.99 0.00 0.80; Si -1.73 0.23 -1.27; Zr 2.01 0.99 -1.26; Zr 0.55 0.78 2.42; Zr 1.78 -1.99 -0.07; N -0.76 -0.88 2.47; N -2.89 0.17 0.07; Si -0.74 2.70 0.96; N 2.20 -1.19 -2.08; Zr -2.58 -1.42 1.41; N -1.76 1.73 -2.18; N -2.34 -0.91 -2.45"}, "moving_most_across_the_top": "the guest", "at_the_end": {"neighbours": {"N": {"count": 1, "shortest_Å": 2.17, "mean_Å": 2.17}, "Si": {"count": 2, "shortest_Å": 2.17, "mean_Å": 2.34}, "Zr": {"count": 4, "shortest_Å": 2.48, "mean_Å": 2.84}}, "charge_e": -1.11, "volume_Å³": 22.8, "moment_μB": 0.0, "cell's_moment_μB": 0.6}, "jump_Å": 3.56, "neighbours_left_behind": 4, "other_atoms_that_moved_over_1_Å": ["N 1.5"], "band": [[0.0, 0.0], [0.5, 0.36], [1.1, 1.07], [1.6, 1.72], [2.0, 1.83], [2.2, 2.07], [2.4, 2.74], [2.5, 3.08], [3.0, 3.27], [3.3, 3.23], [3.6, 3.21]], "other_bands'_tops_eV": ["0.67 (to no well)", "0.67 (to no well)", "1.85 (to no well)", "3.44 (unfinished)"], "moved_with_spin": false, "rise_in_the_cell's_pressure_from_start_to_top_GPa": 1.22}, "notes_on_the_results": {"doubts": ["The end lies under 0.05 eV below the top, on the band or in the single points, so the guest may fall straight back."]}}, {"cell": 3, "took_the_site_of_a_host_atom": "Si", "solution_energy_eV": {"r²SCAN": -0.66, "PBEsol": -0.98, "RPBE": -0.65}, "barrier_eV": {"PBEsol": 1.39, "RPBE": 1.24}, "top_over_the_element_eV": {"PBEsol": 0.41, "RPBE": 0.59}, "end_over_start_eV": {"r²SCAN": 1.05, "PBEsol": 1.21, "RPBE": 1.16}, "log10_of_the_hop's_rate_per_s": {"100 °C": {"r²SCAN": -3.4, "PBEsol": -5.9, "RPBE": -3.8, "spread": 2.5}, "400 °C": {"r²SCAN": 4.1, "PBEsol": 2.7, "RPBE": 3.9, "spread": 1.4}}, "in_r²SCAN": {"start's_distance_from_the_void_Å": 3.9, "at_the_start": {"neighbours": {"Si": {"count": 4, "shortest_Å": 2.34, "mean_Å": 2.48}, "Zr": {"count": 5, "shortest_Å": 2.77, "mean_Å": 3.04}}, "charge_e": -1.51, "volume_Å³": 23.1, "moment_μB": 0.0, "atoms_near": "Si 1.24 1.49 -1.32; Si 0.90 -2.14 0.35; Si -0.92 0.91 -2.21; Si -0.38 2.64 0.06; Zr -2.24 -1.50 -0.63; Zr -1.28 -0.69 2.43; Zr 1.19 1.68 2.21; Zr 1.54 -1.30 -2.37; N 0.51 0.05 3.31; N 0.93 -3.04 -1.14; Zr 3.46 0.27 -0.02; N 0.56 -2.95 1.90; N 2.50 0.87 -2.39"}, "host_atoms_displaced_over_1_Å_at_the_start": {"Si": 2}, "rise_in_the_cell's_pressure_on_insertion_GPa": 1.14, "estimated_change_at_a_relaxed_volume_eV": {"solution_energy": -0.04, "barrier": -0.04}, "at_the_top": {"neighbours": {"Si": {"count": 2, "shortest_Å": 2.25, "mean_Å": 2.28}, "Zr": {"count": 6, "shortest_Å": 2.73, "mean_Å": 2.97}}, "charge_e": -1.6, "volume_Å³": 23.8, "moment_μB": 0.0}, "moving_most_across_the_top": "the guest", "at_the_end": {"neighbours": {"N": {"count": 1, "shortest_Å": 2.28, "mean_Å": 2.28}, "Si": {"count": 2, "shortest_Å": 2.29, "mean_Å": 2.32}, "Zr": {"count": 5, "shortest_Å": 2.56, "mean_Å": 2.9}}, "charge_e": -1.45, "volume_Å³": 23.4, "moment_μB": 0.0}, "jump_Å": 1.88, "neighbours_left_behind": 3, "other_atoms_that_moved_over_1_Å": [], "band": [[0.0, 0.0], [0.0, 0.05], [0.0, 0.2], [0.0, 0.26], [0.1, 0.35], [0.3, 0.5], [0.5, 0.61], [0.8, 0.94], [1.2, 1.19], [1.6, 1.1], [1.9, 1.07]], "other_bands'_tops_eV": ["1.19", "1.44 (unfinished)", "1.44 (unfinished)", "1.46 (unfinished)", "1.71 (unfinished)"], "moved_with_spin": false, "rise_in_the_cell's_pressure_from_start_to_top_GPa": 0.45}}, {"cell": 3, "solution_energy_eV": {"r²SCAN": -0.19, "PBEsol": -0.36, "RPBE": -0.11}, "barrier_eV": {"r²SCAN": 0.79, "PBEsol": 0.77, "RPBE": 0.76}, "top_over_the_element_eV": {"r²SCAN": 0.61, "PBEsol": 0.42, "RPBE": 0.66}, "end_over_start_eV": {"PBEsol": 0.48, "RPBE": 0.68}, "log10_of_the_hop's_rate_per_s": {"100 °C": {"r²SCAN": 2.2, "PBEsol": 2.4, "RPBE": 2.6, "spread": 0.4}, "400 °C": {"r²SCAN": 7.2, "PBEsol": 7.4, "RPBE": 7.4, "spread": 0.2}}, "host_settled_by_eV": {"r²SCAN": 0.1}, "in_r²SCAN": {"start's_distance_from_the_void_Å": 0.3, "at_the_start": {"neighbours": {"N": {"count": 1, "shortest_Å": 2.29, "mean_Å": 2.29}, "Si": {"count": 1, "shortest_Å": 2.38, "mean_Å": 2.38}, "Zr": {"count": 8, "shortest_Å": 2.73, "mean_Å": 3.08}}, "charge_e": -0.71, "volume_Å³": 21.1, "moment_μB": 0.0, "atoms_near": "N -0.27 1.77 -1.43; Si -0.03 -1.43 1.90; Zr -2.42 -1.13 0.57; Zr 1.06 2.61 -0.03; N -2.03 -1.31 -1.55; Zr -0.30 -0.11 -2.90; N 2.61 1.29 0.69; N -0.62 2.61 1.33; Zr 2.53 -0.54 1.61; Zr -2.16 2.32 -0.16; Zr -1.36 1.10 2.70; N 2.79 -1.70 -0.13; N 1.83 0.07 -2.78; Zr -0.62 -2.93 -1.47; Zr 3.15 0.31 -1.27; N -3.28 0.87 0.89"}, "host_atoms_displaced_over_1_Å_at_the_start": {}, "rise_in_the_cell's_pressure_on_insertion_GPa": 0.49, "estimated_change_at_a_relaxed_volume_eV": {"solution_energy": -0.02, "barrier": -0.05}, "at_the_top": {"neighbours": {"N": {"count": 2, "shortest_Å": 2.01, "mean_Å": 2.08}, "Zr": {"count": 7, "shortest_Å": 2.78, "mean_Å": 3.0}}, "charge_e": -0.23, "volume_Å³": 20.4, "moment_μB": 0.0, "atoms_near": "N 1.11 -0.74 1.50; N 0.18 1.60 -1.43; N -1.47 -0.78 -1.95; Zr 1.68 2.22 -0.09; Zr 0.66 -0.31 -2.73; Zr -2.36 -1.57 -0.20; Zr -2.00 1.35 -1.60; Zr 0.80 0.80 2.82; Zr 0.27 -2.55 1.96; N 3.18 0.87 -0.31; Zr 3.11 -1.01 0.85; N 0.87 2.68 2.00; Si 0.00 -3.48 -0.66"}, "moving_most_across_the_top": "the guest", "at_the_end": {"neighbours": {"N": {"count": 2, "shortest_Å": 1.98, "mean_Å": 2.07}, "Si": {"count": 1, "shortest_Å": 2.83, "mean_Å": 2.83}, "Zr": {"count": 7, "shortest_Å": 2.65, "mean_Å": 3.05}}, "charge_e": -0.17, "volume_Å³": 19.9, "moment_μB": 0.0}, "jump_Å": 3.0, "neighbours_left_behind": 6, "other_atoms_that_moved_over_1_Å": ["N 1.1"], "band": [[0.0, 0.0], [0.1, 0.02], [0.9, 0.17], [1.4, 0.26], [2.1, 0.77], [2.5, 0.81], [2.8, 0.69], [2.9, 0.67], [2.9, 0.63], [3.0, 0.57]], "other_bands'_tops_eV": ["0.82", "1.04", "1.04 (unfinished)", "1.08 (unfinished)", "1.77 (unfinished)"], "moved_with_spin": false, "rise_in_the_cell's_pressure_from_start_to_top_GPa": 0.59}}], "run_times": ["a search for paths on the learned potential PET-MAD-S 1.6 (113 atoms): 1,506 s on 16 vCPUs (Intel Xeon).", "r²SCAN relaxations and elastic bands in our DFT code, for a guest in a void, 17 runs (113 atoms): 34 to 97 s each on one H100.", "searches for saddles and their ends with a learned potential, and not DFT, 7 runs (113 atoms): 27 to 95 s each on one shared H100.", "searches for lower electronic states, and single points in r²SCAN, PBEsol and RPBE, in our DFT code, 7 runs (112 to 113 atoms): 35 to 141 s each on one H100.", "a search for paths on the learned potential PET-MAD-S 1.6, 3 runs (113 atoms): 1,304 to 2,798 s each on 4 vCPUs (AMD EPYC, Intel Xeon).", "r²SCAN relaxation of an element's crystal in our DFT code (1 atoms): 9 s on 8 vCPUs (AMD EPYC).", "PBEsol relaxation of an element's crystal in our DFT code (1 atoms): 9 s on 8 vCPUs (AMD EPYC).", "RPBE relaxation of an element's crystal in our DFT code (1 atoms): 8 s on 8 vCPUs (AMD EPYC).", "searches for lower electronic states, and single points in r²SCAN, PBEsol and RPBE, in our DFT code, 3 runs (112 atoms): 25 to 44 s each on one H200."]}